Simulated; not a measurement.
{"formula": "Yb7Au3", "space_group": "P6_3mc", "property": "Mössbauer parameters", "of": {"nucleus": "197Au"}, "method": {"name": "r²SCAN", "program": "dft", "known_error": "Those of linear gold(I) were 11 to 38% too small, and those of square-planar gold(III) up to 1.9 mm/s off, most of all where the measured one is near zero."}, "notes": ["Spin–orbit coupling is left out, which can move the gradients at and beside Yb and Au. In our tests it moved some heavy elements' by next to nothing, and Bi's in Bi₂Se₃ by over half.", "The line was fitted to shifts from −1.47 to +2.45 mm/s, so one outside that range may be further off.", "The remaining notes are on the crystal's structure and ground state.", "r²SCAN binds trivalent Yb too weakly, by about 0.6 eV for each Yb atom beyond its usual error, and divalent YbCl₂ by 0.4, in our tests against measurement. It also puts Yb's filled 4f levels too high, which narrows the gap of a compound of divalent Yb or closes it."], "structure": {"cell": {"a": 10.128, "c": 6.401}, "sites": [["Yb", "2b", "1/3", "2/3", 0], ["Yb", "6c", 0.126, 0.874, 0.2009], ["Yb", "6c", 0.4605, 0.5395, 0.488], ["Au", "6c", 0.1897, 0.8103, 0.7662]], "relaxed_in": "r²SCAN", "starting_structure": "a calculated one from the Materials Project"}, "values": {"sites": {"Au": {"isomer_shift_mm_per_s": null, "quadrupole_splitting_mm_per_s": 1.63, "Vzz_1e21_V_per_m2": 15.1, "asymmetry": 0.32, "Vzz_axis": "at 48° to its shortest bond (to Yb)"}}}, "ground_state": {"method": "r²SCAN", "program": "dft", "energy_above_hull_meV_per_atom": 0, "magnetic_order": "none"}, "notes_on_the_results": {"notes": ["The parameters are for atoms at rest. Velocities are for the γ ray of 77.3 keV. The splitting has the sign of eQVzz, for the ground level's tabulated quadrupole moment Q of +547 mb (Stone, IAEA, INDC(NDS)-0833, 2021).", "At Au the isomer shift comes out as +7.89 mm/s.", "By Löwdin's projections in the DFT code, Au's d orbitals hold 9.57 electrons, and dxy + dx²−y² − (dxz + dyz)/2 − dz² is +0.01, with z along the axis of Vzz. These counts move charge from anions to cations, so they compare only between sites with like neighbours, and to about 0.03 electron. A positive imbalance makes Vzz more positive, but uneven p orbitals, which aren't counted, often outweigh it.", "The isomer shift is against a source in Pt, from the density at the nucleus by a straight line that is fitted to the measured shifts of 12 sites. It misses those by nearly a fifth of their range, so the shift isn't given as a value."]}, "run_times": {"this_property": ["r²SCAN single point with electric field gradients (20 atoms, 490 k-points): 2.2 min on 16 vCPUs (Intel Xeon).", "r²SCAN single point with electric field gradients on a coarser k-mesh as a check (20 atoms, 200 k-points): 2.1 min on 4 vCPUs (Intel Xeon).", "r²SCAN single point (20 atoms, 200 k-points): 78 s on 16 vCPUs (AMD EPYC).", "Together these used 65 vCPU-minutes."]}}